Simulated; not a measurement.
{"formula": "La2ScCrS6", "space_group": "P2_1/c", "property": "Bader charges", "method": {"name": "r²SCAN, with Bader's analysis of the density", "program": "our DFT code", "known_error": "In our tests on over 100 crystals, our DFT code's and VASP's mean charges of an element differed by 0.01 e in the median, and by about 0.3 e at most, in perchlorates, where our DFT code's match a calculation with all the electrons."}, "notes": ["A Bader charge is not an oxidation state: in a salt it's usually smaller, and in an alloy it also counts how the atoms share the space.", "Our own script averages the atoms' charges, and gives any maximum of the density on a bond between two like atoms of a non-metal or metalloid to those atoms.", "The remaining notes are on the crystal's structure and ground state.", "r²SCAN can choose the wrong magnetic order, or give one to a crystal that really has none."], "caution": "The crystal's structure or ground state is in some doubt; see the notes after the results.", "values": {"mean_charges_e": {"La": 1.96, "Sc": 1.85, "Cr": 1.44, "S": -1.2}, "mean_basin_volumes_Å3": {"La": 20.5, "Sc": 9.9, "Cr": 9.7, "S": 26.0}}, "structure": {"cell": {"a": 6.489, "b": 7.056, "c": 11.411, "beta": 124.03}, "sites": [["La", "4e", 0.2829, 0.0917, 0.7513], ["Sc", "2a", 0, 0, 0], ["Cr", "2d", 0.5, 0, 0.5], ["S", "4e", 0.1537, 0.021, 0.2576], ["S", "4e", 0.2425, 0.6856, 0.0504], ["S", "4e", 0.3735, 0.199, 0.0516]], "relaxed_in": "r²SCAN", "starting_structure": "a calculated one from the Alexandria database"}, "ground_state": {"method": "r²SCAN", "program": "our DFT code", "energy_above_hull_meV_per_atom": 13, "magnetic_order": "antiferromagnetic"}, "notes_on_the_results": {"notes": ["The remaining notes are on the crystal's structure and ground state.", "Without a U, the gap in r²SCAN of a compound with moments on an open d shell can be several times too narrow."]}, "run_times": {"this_property": ["Our DFT code, r²SCAN single point with Bader charges (20 atoms, 96 k-points, spin-polarised): 52 s on 16 vCPUs (AMD EPYC)."]}}